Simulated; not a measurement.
{"formula": "KTiPSe5", "space_group": "C2/m", "property": "Seebeck coefficient against doping and temperature", "of": {"carriers": "holes"}, "method": {"name": "Boltzmann equation at a constant relaxation time, on r²SCAN's bands with spin–orbit coupling and without rVV10", "program": "The DFT code and BoltzTraP2 26.3.1", "known_error": "In our only tests with gaps over 1 eV in r²SCAN, on three oxides and TiCoSb, whose gaps reach 2.2 eV, it fell short of all 14 measured coefficients, typically by a third. Our checks add no k-points between the lines that a note describes, so a value can occasionally be off by several times what they show, above all where many bands cross near an edge, as in a supercell."}, "notes": ["Each mass is that of one parabolic band with as many holes and the same conductivity or Seebeck coefficient. Those are of the holes alone, and count the undoped crystal's own among them.", "The values without an axis are for grains of all orientations side by side. In so low a symmetry the axes are the conductivity's principal ones, which are found anew at each doping and temperature.", "While one sign of carrier conducts, the coefficient depends on how the relaxation time changes with energy, and not on its length. The second set of values has scattering in proportion to the density of states, which in doped crystals missed measurements by more, nearly always falling short, and sometimes had the wrong sign.", "The highest power factor is sought among the dopings of 10¹⁷ to 10²¹ per cm³ that give the coefficient the carriers' own sign, and leave the Fermi level within 0.5 eV of the gap.", "Doping only moves the Fermi level in the static crystal's bands, which is crude at 10²¹ per cm³. Phonon drag and polarons are left out, and whether the crystal can be so doped or so heated isn't calculated."], "caution": "Some of these results are doubtful; see the notes after them.", "values": {"net_doping_per_cm3": [1e+18, 1e+19, 1e+20, 1e+21], "seebeck_coefficient_microvolt_per_K": {"300 K": [628, 430, 236, 70], "600 K": [710, 512, 316, 132], "900 K": [258, 540, 360, 169]}, "seebeck_coefficient_with_scattering_by_density_of_states_microvolt_per_K": {"300 K": [567, 369, 181, 37], "600 K": [659, 462, 266, 87], "900 K": [118, 490, 316, 129]}, "seebeck_coefficient_by_axis_microvolt_per_K": {"best conducting": {"300 K": [639, 441, 246, 57], "600 K": [699, 501, 303, 106], "900 K": [-159, 535, 338, 140]}, "second": {"300 K": [603, 406, 212, 84], "600 K": [713, 518, 324, 159], "900 K": [677, 523, 382, 197]}, "third": {"300 K": [613, 416, 232, 168], "600 K": [784, 587, 394, 217], "900 K": [455, 613, 426, 227]}}, "conductivity_over_relaxation_time_1e18_per_ohm_m_s": {"300 K": [0.015, 0.15, 1.5, 9.9], "600 K": [0.01, 0.1, 1.0, 8.0], "900 K": [0.018, 0.079, 0.76, 6.5]}, "conductivity_over_relaxation_time_by_axis_1e18_per_ohm_m_s": {"best conducting": {"300 K": [0.03, 0.3, 3.0, 22], "600 K": [0.021, 0.21, 2.0, 15], "900 K": [0.026, 0.14, 1.4, 11]}, "second": {"300 K": [0.013, 0.13, 1.2, 6.1], "600 K": [0.008, 0.079, 0.77, 6.2], "900 K": [0.023, 0.067, 0.63, 5.7]}, "third": {"300 K": [0.0028, 0.028, 0.25, 1.9], "600 K": [0.0025, 0.025, 0.25, 2.7], "900 K": [0.0055, 0.027, 0.27, 2.8]}}, "undoped_seebeck_coefficient_microvolt_per_K": {"600 K": -73, "900 K": -42}, "undoped_seebeck_coefficient_with_scattering_by_density_of_states_microvolt_per_K": {"600 K": -179, "900 K": -176}, "undoped_seebeck_coefficient_by_axis_microvolt_per_K": {"best conducting": {"600 K": -623, "900 K": -412}, "second": {"600 K": 992, "900 K": 690}, "third": {"600 K": -49, "900 K": 190}}, "undoped_conductivity_over_relaxation_time_1e18_per_ohm_m_s": {"600 K": 0.00041, "900 K": 0.017}, "undoped_conductivity_over_relaxation_time_by_axis_1e18_per_ohm_m_s": {"best conducting": {"600 K": 0.00075, "900 K": 0.032}, "second": {"600 K": 0.00038, "900 K": 0.014}, "third": {"600 K": 0.00011, "900 K": 0.0046}}, "undoped_carriers_of_each_sign_per_cm3": {"600 K": 1.8e+16, "900 K": 9.8e+17}, "fermi_level_below_the_valence_band_top_eV": {"300 K": [-0.13, -0.07, 0.0, 0.09], "600 K": [-0.32, -0.2, -0.08, 0.07], "900 K": [-0.5, -0.35, -0.17, 0.03]}, "conductivity_mass_in_electron_masses": {"300 K": [1.8, 1.8, 1.9, 2.8], "600 K": [2.7, 2.7, 2.8, 3.5], "900 K": [3.6, 3.6, 3.7, 4.3]}, "seebeck_mass_in_electron_masses": {"300 K": [2.8, 2.8, 2.8, 2.4], "600 K": [2.7, 2.7, 2.7, 2.6], "900 K": [2.6, 2.6, 2.5, 2.4]}, "highest_power_factor_over_relaxation_time_1e10_W_per_m_K2_s": {"300 K": 9.2, "600 K": 15, "900 K": 19}, "doping_at_that_power_factor_per_cm3": {"300 K": 2e+20, "600 K": 5e+20, "900 K": 8e+20}, "seebeck_coefficient_at_that_power_factor_microvolt_per_K": {"300 K": 170, "600 K": 178, "900 K": 184}, "gap_of_these_bands_eV": 1.05}, "structure": {"cell": {"a": 18.388, "b": 7.361, "c": 6.582, "beta": 98.51}, "sites": [["K", "4i", 0.229, 0, 0.2269], ["Ti", "4g", 0, 0.2243, 0], ["P", "4i", 0.3631, 0, 0.7822], ["Se", "4i", 0.0622, 0, 0.8162], ["Se", "4i", 0.2447, 0, 0.7362], ["Se", "4i", 0.4143, 0, 0.1137], ["Se", "8j", 0.0861, 0.2591, 0.3412]], "relaxed_in": "r²SCAN+rVV10", "starting_structure": "a calculated one from the Materials Project"}, "ground_state": {"method": "r²SCAN+rVV10", "program": "dft", "energy_above_hull_meV_per_atom": 0, "magnetic_order": "none"}, "notes_on_the_results": {"notes": ["The undoped crystal's own electrons and holes change the coefficient by 10 μV/K or more up to 10¹⁹ per cm³ at 900 K, and the second set's often at heavier doping and lower temperature too. Those values hang on the gap, and on giving electrons and holes the same relaxation time. r²SCAN usually makes a gap too narrow. HSE06 gives these bands a gap of 1.63 eV.", "The bands have a gap of 1.05 eV, against a gap of 1.06 eV without spin–orbit coupling.", "Within 0.3 eV of their top, the valence bands have maxima at a point near k = (0.02, 0.25, 0) (2 valleys), at a point near k = (0.05, 0.38, −0.2) (2 valleys, 0.17 eV lower), at the zone-boundary point k = (1, 0, 0) (one valley, 0.17 eV lower) and at Γ (one valley, 0.23 eV lower). Here k is in the reciprocal axes of the conventional cell. Valleys with a barrier of under 15 meV between them count as one. Where two bands cross, the interpolation can make the crossing look like a valley.", "The sums count the calculated bands' states within 1.2 eV of the band edges, with BoltzTraP2's limit on the Fermi function's argument (fd._FD_XMAX) set to 60. For the second set, our script finds the mean squared velocity at each energy in bins of 0.005 meV, on up to eight randomly shifted k-meshes.", "BoltzTraP2 interpolated the bands from 408 k-points that symmetry leaves distinct, and misses further points near the edges by about 1 meV. The crystal's lattice planes lie up to 9.1 Å apart, so each k-point near a band edge was put on a line of 12 across the zone, at right angles to those planes. As a check, the sums were repeated with lines of half as many, and with a Fourier series that is smoother from one line to the next, each time with other random shifts. That changes the given tables of Seebeck coefficients and conductivities by 5% or less, with a coefficient's size taken as at least 86 μV/K and at most 500.", "The undoped values hang on the gap, and the coefficient above all on the assumption that electrons and holes have the same relaxation time. At 600 K they hold only for a perfect crystal, since a real one's defects can outnumber so few carriers. At 300 K so few carriers cross the gap that they aren't given.", "The remaining notes are on the crystal's structure and ground state.", "At its size, the gap in r²SCAN+rVV10 is typically 20 to 40% too narrow, by our tests, and can be under half the real one."]}, "run_times": {"this_property": ["r²SCAN single point (16 atoms, 24 k-points): 10 s on 4 vCPUs (AMD EPYC).", "r²SCAN single point (16 atoms, 90 k-points): 9 s on 16 vCPUs (AMD EPYC).", "r²SCAN single point with band energies, 2 runs (16 atoms, 24 k-points): 13 s (bands at 39 k-points) and 17 s (bands at 75 k-points) on 16 vCPUs (AMD EPYC).", "r²SCAN single point with band energies (16 atoms, 24 k-points, bands at 15 k-points): 28 s on 4 vCPUs (Intel Xeon).", "r²SCAN+SOC single point with band energies, 3 runs (16 atoms, 24 k-points): from 18 s (bands at 5 k-points) to 3.1 min (bands at 149 k-points) on 16 vCPUs (Intel Xeon), summing to 4.0 min.", "r²SCAN+SOC single point with band energies, 2 runs (16 atoms, 24 k-points, bands at 133 k-points): 2.9 to 3.9 min each on 16 vCPUs (Intel Xeon).", "BoltzTraP2, band interpolation and Boltzmann transport, 3 runs (16 atoms, 14 bands): from 9 s to 11 s (both of those: 408 irreducible k-points) on 4 vCPUs (AMD EPYC), summing to 30 s.", "BoltzTraP2, band interpolation and search for valleys (16 atoms, 14 bands, 148 irreducible k-points): 2 s on 4 vCPUs (AMD EPYC).", "Together these used 3.1 vCPU-hours."]}}